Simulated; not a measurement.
{"formula": "CaTiSe3", "space_group": "P6_3/mmc", "property": "optical response and colour of a metal", "method": {"name": "r²SCAN+rVV10", "program": "dft", "known_error": "In our tests on 21 metals, its reflectance near 633 nm missed the measured one by 4 percentage points in the median, but by 19 to 28 in copper, TiN and AuAl₂, and in an earlier test by 38 in VN."}, "notes": ["The spectrum is that of independent particles, without local fields or spin–orbit coupling. The free electrons' damping isn't calculated, but taken as 0.1 eV. The transitions between bands are smeared by 0.1 eV, and their lifetimes, which would smooth peaks and dips, are left out.", "A reflectance is a flat surface's at normal incidence, and the colour is that of its mirror reflection in daylight. They and ε are means over polarisations. The film is free-standing and has that mean ε, and the sunlight is AM1.5G. The sphere is far smaller than the wavelength, and a value for a range is a mean over photon energy. The dip is the lowest clear local minimum from 390 to 750 nm, and its place is only rough.", "The lowest plasmon is taken as the first energy at which ε₁ rises through zero with an ε₂ under 2, or under 5 if that zero is sharp. The strongest peak of energy loss can lie far higher. Over 8 eV ε₁ often grazes zero, so the plasmon can be many eV wide, and another zero could have counted. Its energy hasn't been tested against measurement."], "structure": {"cell": {"a": 6.81, "c": 5.896}, "sites": [["Ca", "2c", "1/3", "2/3", 0.25], ["Ti", "2a", 0, 0, 0], ["Se", "6h", 0.8253, 0.6506, 0.25]], "relaxed_in": "r²SCAN+rVV10", "starting_structure": "a guess, made by putting other elements into another crystal's structure, and relaxing or resizing it with learned potentials"}, "values": {"unscreened_plasma_energy_of_free_electrons_eV": 1.81, "least_unscreened_plasma_energy_over_polarisations_eV": 1.61, "polarisation_of_plasmon_and_onset": "along c", "lowest_plasmon_eV": 9.8, "interband_onset_eV": null, "reflectance_percent": {"450 nm": 30, "550 nm": 27, "633 nm": 33, "650 nm": 34}, "permittivity_at_633_nm": {"ε1": 4.0, "ε2": 8.3}, "dip_in_reflectance": {"wavelength_nm": 540, "reflectance_percent": 27}, "interband_ε2": {"0.5 eV": 18, "0.75 eV": 8.2, "1 eV": 8.5, "1.25 eV": 11, "1.5 eV": 12, "2 eV": 7.9, "3 eV": 8.3, "5 eV": 7.8}, "colour_CIELAB": {"L*": 61, "a*": 6, "b*": -3, "C*": 6}, "sunlight_absorbed_by_an_opaque_piece_percent": 64, "daylight_through_a_10_nm_film_percent": 52, "width_of_hyperbolic_range_eV": 0.0, "absorption_of_a_small_sphere_in_water_um2_per_um3": {"400 to 700 nm": 14, "700 to 1350 nm": 6.8}, "mean_interband_ε2_from_800_to_2500_nm": 10}, "ground_state": {"method": "r²SCAN+rVV10", "program": "dft", "energy_above_hull_meV_per_atom": 290, "magnetic_order": "none"}, "notes_on_the_results": {"notes": ["The free electrons' plasma energy is 1.81 eV (1.6 across c and 2.2 along c). The plasmon is given for light polarised along c, where the crystal conducts best. That polarisation's ε₁ first rises through zero at 0.86 eV, but with an ε₂ of 4.5 that is too damped to count as a plasmon. With such a loss a zero counts only if its width is under a fifth of its energy, and this one's width is 0.23 eV, which depends on the assumed damping. The lowest zero that is sharp, or has little loss, is the plasmon at 9.80 eV. By axis, the lowest plasmons are: 6.59 eV (a zero at 0.48 eV is too damped) across c and none under 8 eV (a zero at 0.86 eV is too damped) along c.", "Up to 8 eV, the mean ε₂ of the transitions between bands has local peaks of 13 at 1.4 eV, 9.4 at 3.4 eV and 5.0 at 7.2 eV. For light polarised along c, the ε₂ of the transitions between bands is already over 1 at 0.3 eV, the lowest energy that is looked at, so no onset is given. A clear window, in which it stays under 1 just above the plasmon, is looked for only where the plasmon lies under 5 eV.", "At 633 nm, depending on the polarisation, it reflects 31% across c and 37% along c, a contrast of 7 points by the unrounded values.", "Between 0.5 and 5 eV, a small sphere of it in water absorbs with its most prominent peak at 0.80 eV, where its cross-section for each volume is 7.5 μm² per μm³ and ε is −2.5 + 5.5i for the polarisation that absorbs most. By 5 eV that cross-section has risen further, to 51. The sphere's plasmon needs ε₁ near −3.5 and a small ε₂.", "From 5.18 eV to 6.59 eV, ε₁ is negative for one polarisation and positive for another, and that is the widest of several such stretches. But to count as hyperbolic it has to be larger in size than ε₂ in both, and no such range is 0.05 eV wide. Within that stretch it comes nearest at 5.88 eV, where ε is −1.6 + 4.6i across c and 1.5 + 4.6i along c."]}, "run_times": {"this_property": ["r²SCAN+rVV10 single point with independent-particle optics (10 atoms, 392 k-points, 158 bands, k·p interpolation between the k-points): 72 s on 4 vCPUs (Intel Xeon)."]}}